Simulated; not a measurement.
{"formula": "Ta4FeAl", "space_group": "P4/mcc", "property": "orbital make-up of the electronic states", "method": {"name": "r²SCAN, with Löwdin's projections of the states", "program": "our DFT code", "known_error": "In our tests on 61 crystals, our DFT code and VASP agreed within 0.05 eV on a centre and 1 point on a share nine times in ten, but another choice of orbitals often changes a share by 10 to 60% of itself, and typically moves a centre by 0.1 eV, or by 0.3 for an early metal's d and 0.7 for a metal's p."}, "notes": ["Our DFT code projects the states on free atoms' orbitals, made orthogonal by Löwdin's method, and our own script averages over energy, so counts and shares are approximate.", "A shell's centre is the mean energy of the middle 80% of its filled states, over all its element's atoms, and its marks are the means around their 10% and 90% points. Its count includes its share of the bonds, so a formally empty shell has one too.", "Energies are from the Fermi level, and states are counted down to −12 eV, or −17 for Ta 5d and Al 3p. A shell may have gaps between its marks, so its centre is a mean and needn't be a level. Weight in a distant band can pull a mark far out, and the centre too.", "Densities of states are of both spins, and are converged to about 5%, except beside narrow peaks and in dips. Those at the Fermi level are averaged over about 0.1 eV, so beside a steep edge they take in its tail.", "The rest of the states lies in shells that aren't named, such as most elements' outer s, or in no orbital, as between the atoms. Most metals' empty p shells aren't projected on, so their neighbours' counts and shares take in part of that weight.", "These states are calculated without spin–orbit coupling, which would split Ta 5d.", "The remaining notes are on the crystal's structure and ground state.", "r²SCAN puts the magnetic metals Cr, Fe and Co too low in energy beside many of their compounds, so one that has been made can seem unstable, most of all where that element is among its competing phases.", "r²SCAN can give a metal moments that are too large, or that the real one lacks, and can choose the wrong order."], "values": {"filled_shells": {"Ta 5d": {"electrons_per_atom": 4.0, "centre_eV": -1.99, "lower_mark_eV": -4.3, "upper_mark_eV": -0.5}, "Fe 3d": {"electrons_per_atom": 6.7, "centre_eV": -2.53, "lower_mark_eV": -4.1, "upper_mark_eV": -0.8}, "Al 3p": {"electrons_per_atom": 2.5, "centre_eV": -3.03, "lower_mark_eV": -6.5, "upper_mark_eV": -0.7}}, "states_at_the_fermi_level_per_eV_per_atom": 0.67, "mean_states_per_eV_per_atom_in_ranges_from_the_fermi_level": {"−1.5 to 0 eV": 1.04, "−0.3 to 0 eV": 0.8, "0 to 0.3 eV": 0.65, "0 to 1.5 eV": 0.73}, "shares_at_the_fermi_level_percent": {"Ta 5d": 65, "Fe 3d": 17, "Al 3p": 4, "the rest": 13}, "states_at_the_fermi_level_per_eV_per_atom_of_its_element": {"Ta 5d": 0.66, "Fe 3d": 0.68, "Al 3p": 0.17}}, "structure": {"cell": {"a": 6.299, "c": 5.011}, "sites": [["Ta", "8m", 0.1452, 0.3297, 0], ["Fe", "2a", 0, 0, 0.25], ["Al", "2c", 0.5, 0.5, 0.25]], "relaxed_in": "r²SCAN", "starting_structure": "a calculated one from the Alexandria database"}, "ground_state": {"method": "r²SCAN", "program": "our DFT code", "energy_above_hull_meV_per_atom": 79, "magnetic_order": "antiferromagnetic"}, "notes_on_the_results": {"notes": ["Within 1.5 eV of the Fermi level the density of states, per eV and atom and averaged over about 0.1 eV, is highest (1.55) at the lower end of that range. Within 1.5 eV of the Fermi level it is lowest (0.57) at the upper end of that range."]}, "run_times": {"this_property": ["Our DFT code, r²SCAN single point with density of states (24 atoms, 112 k-points, 832-point k-mesh for the density of states, spin-polarised): 76 s on 16 vCPUs (AMD EPYC)."]}}